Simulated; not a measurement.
{"material": "amorphous Hf₀.₈La₀.₂O₁.₉ on Si", "family": "amorphous insulators on silicon, germanium and other cubic channels", "design": {"channel": "Si", "host": "Hf", "guest": "La", "share": 0.2, "nitrogen": 0}, "what": "one cell of amorphous Hf₀.₈La₀.₂O₁.₉", "formula": "Hf24La6O57", "method": "Quenched from the melt with the learned potential PET-MAD, which also gave the vibrations, and relaxed with its cell in r²SCAN (our DFT code). The gap with vibrations is from one snapshot, so its difference from the gap at rest is noisy. A gap is at Γ. It passes over one filled level for every 20 anions, and up to as many empty ones that are spread over fewer than ten atoms. The optical permittivity is from r²SCAN in VASP.", "check_against_measurements": {"summary": "This method failed its check, against internal photoemission from one group on 12 channels and photoemission from seven groups on silicon. Between channels, a change in the insulator's conduction edge over the channel's valence edge was 0.68 eV off (root mean square), where 0.5 was allowed and predicting no change gives 0.70. A change of insulator was 0.69 eV off for electrons, against 0.64, and 0.87 for holes, against 0.92. Without silica, both were about twice as far off as predicting no change. Against internal photoemission, the conduction edges of insulators other than silica lay 0.5 eV too low on silicon, on average, and 0.5 eV too high on germanium. Barriers for holes were 0.7 eV too high on average, and Al₂O₃'s and HfO₂'s on silicon 0.9 to 2.3 eV too high. Nine of the alloy channels weren't compared, SiGe among them. The channel's gap, which the barrier for electrons subtracts, is unchecked, as are the density, the permittivity and the bonds.", "properties": {}}, "caveats": ["By our own rule, a cell is partly crystallised if its cations' strongest Bragg peak is over half a perfect crystal's. Glassy ones have 0.15 to 0.4 of it, and some lie between.", "The hybrid's gaps of these glasses can miss those of real films by about 2 eV either way. Silica's is 9.9 eV against a measured 8.9 (Afanas'ev and Stesmans, 2000)."], "quench_ps": 13.8, "partly_crystallised": false, "density_g_cm3": 8.404, "optical_permittivity_zz": 4.137, "gap_ev": {"r2scan": 4.371, "hse06": 5.421, "dielectric_dependent_pbe0": 6.098, "dielectric_dependent_pbe0_with_vibrations": 5.846}, "cations": {"Hf": {"anions_around": 6.167, "median_bond_angstrom": 2.087}, "La": {"anions_around": 8.5, "median_bond_angstrom": 2.575}}, "largest_force_left_ev_angstrom": 0.011, "structure_from_learned_potential": {"lattice_angstrom": [[10.612, 0.0, 0.0], [0.0, 10.612, 0.0], [0.0, 0.0, 10.612]], "sites_fractional": [["Hf", 0.0481, 0.8118, 0.563], ["O", 0.7245, 0.5079, 0.6347], ["O", 0.3673, 0.6981, 0.3178], ["Hf", 0.3031, 0.3434, 0.6875], ["O", 0.8905, 0.7002, 0.5927], ["O", 0.0082, 0.6927, 0.2343], ["O", 0.4801, 0.9979, 0.3165], ["O", 0.9732, 0.112, 0.1379], ["Hf", 0.709, 0.6725, 0.5423], ["O", 0.292, 0.4764, 0.5259], ["O", 0.4966, 0.3372, 0.6049], ["La", 0.5457, 0.229, 0.2157], ["Hf", 0.4932, 0.8995, 0.7245], ["O", 0.5827, 0.0579, 0.7896], ["La", 0.9531, 0.1042, 0.4185], ["O", 0.6824, 0.405, 0.1603], ["O", 0.3803, 0.4588, 0.8181], ["Hf", 0.691, 0.3791, 0.9592], ["Hf", 0.4623, 0.1288, 0.9212], ["O", 0.6301, 0.3679, 0.3933], ["Hf", 0.2576, 0.8386, 0.9225], ["Hf", 0.622, 0.9755, 0.4535], ["O", 0.8409, 0.863, 0.1076], ["O", 0.4266, 0.7115, 0.6692], ["O", 0.7932, 0.6294, 0.1341], ["Hf", 0.6859, 0.3258, 0.5777], ["O", 0.8587, 0.3174, 0.4479], ["O", 0.92, 0.0816, 0.6328], ["O", 0.9506, 0.186, 0.8542], ["Hf", 0.9752, 0.2926, 0.0077], ["O", 0.6747, 0.8029, 0.3727], ["O", 0.2979, 0.9103, 0.7546], ["Hf", 0.7893, 0.1095, 0.7621], ["O", 0.3225, 0.2041, 0.8255], ["O", 0.8824, 0.6952, 0.9046], ["La", 0.5604, 0.6086, 0.2482], ["O", 0.3535, 0.6758, 0.952], ["Hf", 0.791, 0.051, 0.1081], ["O", 0.5193, 0.5877, 0.47], ["O", 0.5984, 0.0518, 0.0744], ["O", 0.6482, 0.8512, 0.6041], ["Hf", 0.9675, 0.867, 0.9208], ["Hf", 0.812, 0.4255, 0.3002], ["O", 0.1213, 0.3645, 0.7071], ["O", 0.5178, 0.2945, 0.9919], ["Hf", 0.4611, 0.9302, 0.1414], ["O", 0.7856, 0.5963, 0.3756], ["O", 0.6152, 0.5594, 0.9509], ["Hf", 0.9898, 0.5809, 0.0669], ["O", 0.2599, 0.1922, 0.5785], ["O", 0.5766, 0.7855, 0.1144], ["O", 0.3645, 0.1129, 0.1002], ["O", 0.4248, 0.9334, 0.945], ["O", 0.7826, 0.2262, 0.0339], ["O", 0.9331, 0.8805, 0.4073], ["O", 0.7173, 0.2868, 0.7746], ["O", 0.1575, 0.2523, 0.0553], ["La", 0.1258, 0.0924, 0.7354], ["Hf", 0.1995, 0.726, 0.2344], ["O", 0.0984, 0.7425, 0.9984], ["O", 0.4486, 0.9762, 0.5494], ["Hf", 0.4742, 0.6176, 0.8288], ["Hf", 0.7118, 0.7295, 0.9873], ["O", 0.8651, 0.4471, 0.9404], ["O", 0.5985, 0.7726, 0.8378], ["Hf", 0.3174, 0.6618, 0.518], ["Hf", 0.3059, 0.0693, 0.4505], ["O", 0.0881, 0.4645, 0.9481], ["O", 0.1713, 0.7532, 0.4228], ["Hf", 0.8453, 0.7709, 0.2802], ["O", 0.809, 0.9776, 0.9064], ["O", 0.7443, 0.0598, 0.2952], ["O", 0.4249, 0.4327, 0.2376], ["O", 0.2691, 0.8803, 0.1347], ["O", 0.3974, 0.2241, 0.3795], ["La", 0.2935, 0.4247, 0.034], ["O", 0.9539, 0.4131, 0.1756], ["O", 0.1722, 0.078, 0.3106], ["O", 0.1433, 0.9818, 0.5371], ["Hf", 0.1723, 0.0806, 0.1248], ["La", 0.9906, 0.5281, 0.7353], ["Hf", 0.4389, 0.4018, 0.4304], ["O", 0.1559, 0.6675, 0.6405], ["O", 0.0302, 0.8726, 0.7512], ["O", 0.126, 0.9854, 0.9577], ["O", 0.1841, 0.5614, 0.1545], ["O", 0.6914, 0.1268, 0.5573]]}, "structure_after_r2scan": {"lattice_angstrom": [[10.517, -0.03, -0.06], [-0.03, 10.822, -0.017], [-0.06, -0.017, 10.468]], "sites_fractional": [["Hf", 0.053, 0.814, 0.5636], ["O", 0.7276, 0.5106, 0.6383], ["O", 0.3635, 0.6873, 0.309], ["Hf", 0.2988, 0.3457, 0.6834], ["O", 0.8888, 0.7079, 0.5898], ["O", 0.0062, 0.6799, 0.2506], ["O", 0.4838, 0.9981, 0.3162], ["O", 0.9736, 0.1183, 0.1404], ["Hf", 0.7051, 0.6745, 0.5443], ["O", 0.2901, 0.4744, 0.5196], ["O", 0.495, 0.3388, 0.6038], ["La", 0.5506, 0.2252, 0.2161], ["Hf", 0.4951, 0.8999, 0.7259], ["O", 0.586, 0.0568, 0.7925], ["La", 0.9563, 0.1023, 0.4207], ["O", 0.6858, 0.4047, 0.1606], ["O", 0.3796, 0.4594, 0.816], ["Hf", 0.6876, 0.3794, 0.96], ["Hf", 0.4598, 0.129, 0.9196], ["O", 0.6307, 0.3674, 0.3927], ["Hf", 0.2529, 0.8423, 0.9177], ["Hf", 0.6266, 0.9766, 0.4552], ["O", 0.8435, 0.8629, 0.1101], ["O", 0.426, 0.7135, 0.6618], ["O", 0.7926, 0.6292, 0.1354], ["Hf", 0.686, 0.3285, 0.5813], ["O", 0.8607, 0.3208, 0.458], ["O", 0.9186, 0.06, 0.6385], ["O", 0.9505, 0.1958, 0.8489], ["Hf", 0.9732, 0.2943, 0.0094], ["O", 0.6759, 0.802, 0.3749], ["O", 0.2997, 0.9136, 0.7491], ["Hf", 0.7879, 0.111, 0.7618], ["O", 0.3203, 0.2069, 0.8233], ["O", 0.8823, 0.6937, 0.9032], ["La", 0.5609, 0.6049, 0.2445], ["O", 0.3435, 0.6803, 0.9398], ["Hf", 0.7941, 0.0502, 0.1057], ["O", 0.519, 0.5845, 0.4679], ["O", 0.6005, 0.0504, 0.0732], ["O", 0.6508, 0.8548, 0.6061], ["Hf", 0.9664, 0.8612, 0.9258], ["Hf", 0.8131, 0.4261, 0.308], ["O", 0.118, 0.3718, 0.7032], ["O", 0.5168, 0.2906, 0.9911], ["Hf", 0.4648, 0.9286, 0.1395], ["O", 0.7802, 0.5947, 0.378], ["O", 0.6077, 0.5574, 0.9518], ["Hf", 0.9891, 0.5762, 0.0729], ["O", 0.2533, 0.1945, 0.5764], ["O", 0.5771, 0.7841, 0.1125], ["O", 0.3658, 0.1119, 0.0981], ["O", 0.4236, 0.934, 0.9414], ["O", 0.7797, 0.2251, 0.0333], ["O", 0.9378, 0.8835, 0.4043], ["O", 0.7161, 0.2878, 0.7754], ["O", 0.1581, 0.2535, 0.056], ["La", 0.1255, 0.0918, 0.7392], ["Hf", 0.1947, 0.7284, 0.2277], ["O", 0.0945, 0.7504, 0.0228], ["O", 0.4536, 0.9828, 0.5518], ["Hf", 0.4678, 0.6186, 0.8225], ["Hf", 0.7093, 0.7202, 0.986], ["O", 0.8614, 0.4482, 0.9437], ["O", 0.5972, 0.7683, 0.8357], ["Hf", 0.3157, 0.6584, 0.5097], ["Hf", 0.3074, 0.071, 0.4534], ["O", 0.0846, 0.4646, 0.9486], ["O", 0.1805, 0.7697, 0.4201], ["Hf", 0.8467, 0.7694, 0.283], ["O", 0.8201, 0.9833, 0.9066], ["O", 0.7481, 0.0599, 0.2969], ["O", 0.4253, 0.4284, 0.2318], ["O", 0.2732, 0.8822, 0.1343], ["O", 0.3987, 0.2224, 0.3785], ["La", 0.2926, 0.424, 0.033], ["O", 0.9542, 0.413, 0.1808], ["O", 0.1722, 0.0781, 0.3118], ["O", 0.1426, 0.9851, 0.54], ["Hf", 0.1734, 0.0838, 0.1246], ["La", 0.9827, 0.5284, 0.7293], ["Hf", 0.437, 0.3996, 0.4261], ["O", 0.1535, 0.6617, 0.6285], ["O", 0.0526, 0.856, 0.763], ["O", 0.1231, 0.9872, 0.9604], ["O", 0.1824, 0.5618, 0.1535], ["O", 0.6944, 0.1311, 0.5595]]}, "run_times": ["r²SCAN and HSE06 on the channel's crystal in our DFT code (8 atoms): 26 s on 16 vCPUs (Intel Xeon).", "melt, quench and vibrations of the glass with PET-MAD, 6 runs (87 atoms): 775 to 842 s each on 4 vCPUs (Intel Xeon).", "r²SCAN relaxation of the glass in our DFT code, 6 runs (87 atoms): 113 to 552 s each on 16 vCPUs (AMD EPYC, Intel Xeon).", "levels of the glass in our DFT code, once with HSE06 and twice with dielectric-dependent PBE0, 6 runs (87 atoms): 281 to 565 s each on 16 vCPUs (AMD EPYC).", "melt and quench of the insulator on the channel with PET-MAD, 10 runs (220 atoms): 549 to 1,159 s each on 16 vCPUs (AMD EPYC).", "r²SCAN relaxation of the stack in our DFT code, 10 runs (220 atoms): 213 to 543 s each on 16 vCPUs (AMD EPYC, Intel Xeon)."]}